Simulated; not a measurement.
{"formula": "VW6Mo", "space_group": "P4/mmm", "property": "relaxed structure and formation energy", "method": {"name": "r²SCAN", "program": "dft", "known_error": "On alloys and other crystals with few anions or none in our tests, it missed measured formation enthalpies by 0.05 eV per atom and volumes by 1.5% on average. Its competing phases and elements may have used one too. Put on one zero, their energies agreed within 0.13 meV per atom in nine of ten, but about one magnetic run in fifty ended in another state."}, "notes": ["A learned potential took the relaxation's first steps, and DFT finished it. No distortion of lower symmetry was looked for, except any that an order of spins or orbitals brings, so the crystal may be unstable against one.", "The values with spin–orbit coupling rest on a further run, with no atom moved. All the others leave it out.", "The hull is built from a list of measured and predicted phases of these elements, in the same method. Most of those were relaxed by a learned potential and then loosely by DFT, which in a few left the potential's cell as it was.", "In our tests the cohesive energies of 22 transition metals missed by 0.4 eV per atom on average, and a compound carries its elements' errors in proportion.", "The states at the Fermi level are averaged over about 0.1 eV.", "A label such as W1 counts that element's sites, in the structure's order.", "The formation energy is relative to bcc V, bcc W and bcc Mo.", "Our list of phases has no other structure of this formula, so none was compared."], "structure": {"cell": {"a": 4.446, "c": 6.287}, "sites": [["V", "1a", 0, 0, 0], ["W", "1b", 0, 0, 0.5], ["W", "1c", 0.5, 0.5, 0], ["W", "4i", 0, 0.5, 0.2477], ["Mo", "1d", 0.5, 0.5, 0.5]], "relaxed_in": "r²SCAN", "before_relaxation": {"source": "a calculated one from the Open Quantum Materials Database", "space_group": "P4/mmm", "cell": {"a": 4.463, "c": 6.318}, "sites": [["V", "1a", 0, 0, 0], ["W", "1b", 0, 0, 0.5], ["W", "1c", 0.5, 0.5, 0], ["W", "4i", 0, 0.5, 0.2471], ["Mo", "1d", 0.5, 0.5, 0.5]]}}, "values": {"formation_energy_eV_per_atom": -0.057, "energy_above_hull_meV_per_atom": 1, "cohesive_energy_eV_per_atom": 7.32, "band_gap_eV": 0.0, "states_at_fermi_level_per_eV_per_atom": 0.37, "unenhanced_sommerfeld_coefficient_mJ_per_K2_per_mol_of_atoms": 0.88, "density_g_per_cm3": 16.7, "volume_Å3_per_atom": 15.54, "magnetic_order": "none", "formation_energy_with_spin_orbit_eV_per_atom": -0.049, "band_gap_with_spin_orbit_eV": 0.0, "states_at_fermi_level_with_spin_orbit_per_eV_per_atom": 0.36, "dimensions_of_bonding": 3, "is_polar": false, "nearest_neighbours_Å": {"V–W": 2.71, "W–W": 2.71, "W–Mo": 2.73}, "neighbours": {"V": "14 W (8 at 2.71 and 6 at 3.14 Å)", "W1": "8 W at 2.73 Å, 2 V at 3.14 Å and 4 Mo at 3.14 Å", "W2": "8 W at 2.71 Å, 2 Mo at 3.14 Å and 4 V at 3.14 Å", "W3": "2 V at 2.71 Å, 10 W (4 at 2.71 to 2.73 and 6 at 3.11 to 3.17 Å) and 2 Mo at 2.73 Å", "Mo": "14 W (8 at 2.73 and 6 at 3.14 Å)"}, "lowest_mixture_of_other_formulas": [{"formula": "VW7", "space_group": "P4/mmm", "share_of_atoms": 0.741, "formation_energy_eV_per_atom": -0.056, "structure_is_from": "OQMD"}, {"formula": "VW5Mo6", "space_group": "Immm", "share_of_atoms": 0.181, "formation_energy_eV_per_atom": -0.048, "structure_is_from": "Alexandria"}, {"formula": "V2W3Mo4", "space_group": "P-3m1", "share_of_atoms": 0.078, "formation_energy_eV_per_atom": -0.103, "structure_is_by_analogy": true}], "energy_above_that_mixture_meV_per_atom": 1}, "notes_on_the_results": {"notes": ["The relaxed crystal is itself among the listed phases, one from OQMD.", "No lower state came from starting with parallel or opposed spins."]}, "run_times": {"relaxation_and_ground_state": ["The learned potential PET-OMat, first guess at the structure, which DFT may not use (8 atoms): 6 s on 4 vCPUs (Intel Xeon).", "r²SCAN single point, 9 runs: from 7 s (8 atoms, 256 k-points, light settings) to 24 s (16 atoms, 128 k-points, spin-polarised, light settings) on 4 vCPUs (AMD EPYC), summing to 2.2 min.", "r²SCAN single point (16 atoms, 128 k-points, spin-polarised, light settings): 12 s on 16 vCPUs (AMD EPYC).", "r²SCAN relaxation (8 atoms, 294 k-points, 5 steps): 12 s on 4 vCPUs (AMD EPYC).", "r²SCAN relaxation (8 atoms, 720 k-points, 4 steps): 12 s on 16 vCPUs (AMD EPYC).", "r²SCAN single point with band energies (8 atoms, 392 k-points, bands at 186 k-points): 19 s on 4 vCPUs (AMD EPYC).", "r²SCAN single point with density of states (8 atoms, 245 k-points, 1,960-point k-mesh for the density of states): 11 s on 4 vCPUs (AMD EPYC).", "r²SCAN+SOC single point with density of states (8 atoms, 245 k-points, 1,960-point k-mesh for the density of states): 20 s on 16 vCPUs (AMD EPYC).", "Together these used 24 vCPU-minutes."]}}